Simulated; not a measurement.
{"formula": "V2Co9Ni", "space_group": "P4/mmm", "property": "optical response and colour of a metal", "method": {"name": "r²SCAN", "program": "dft", "known_error": "In our tests on 21 metals, its reflectance near 633 nm missed the measured one by 4 percentage points in the median, but by 19 to 28 in copper, TiN and AuAl₂, and in an earlier test by 38 in VN."}, "notes": ["The spectrum is that of independent particles, without local fields or spin–orbit coupling. The free electrons' damping isn't calculated, but taken as 0.1 eV. The transitions between bands are smeared by 0.1 eV, and their lifetimes, which would smooth peaks and dips, are left out.", "A reflectance is a flat surface's at normal incidence, and the colour is that of its mirror reflection in daylight. They and ε are means over polarisations. The film is free-standing and has that mean ε, and the sunlight is AM1.5G. The sphere is far smaller than the wavelength, and a value for a range is a mean over photon energy. The dip is the lowest clear local minimum from 390 to 750 nm, and its place is only rough.", "These are the figures of the magnetic order that is given, and can change much with that order. The plasma energy and colour can be far off if the moments are false.", "The lowest plasmon is taken as the first energy at which ε₁ rises through zero with an ε₂ under 2, or under 5 if that zero is sharp. The strongest peak of energy loss can lie far higher. Over 8 eV ε₁ often grazes zero, so the plasmon can be many eV wide, and another zero could have counted. Its energy hasn't been tested against measurement.", "The remaining notes are on the crystal's structure and ground state.", "r²SCAN puts the magnetic metals Cr, Fe and Co too low in energy beside many of their compounds, so one that has been made can seem unstable, most of all where that element is among its competing phases.", "r²SCAN can give a metal moments that are too large, or that the real one lacks, and can choose the wrong order."], "values": {"unscreened_plasma_energy_of_free_electrons_eV": 3.58, "polarisation_of_plasmon_and_onset": "none, as they are those of the mean ε", "lowest_plasmon_eV": 12.23, "interband_onset_eV": null, "reflectance_percent": {"450 nm": 65, "550 nm": 63, "633 nm": 67, "650 nm": 68}, "permittivity_at_633_nm": {"ε1": -9.6, "ε2": 34}, "dip_in_reflectance": {"wavelength_nm": 500, "reflectance_percent": 61}, "interband_ε2": {"0.5 eV": 78, "0.75 eV": 60, "1 eV": 56, "1.25 eV": 54, "1.5 eV": 57, "2 eV": 32, "3 eV": 26, "5 eV": 5.2}, "plasmonic_quality_−ε1/ε2_at_633_nm": 0.28, "colour_CIELAB": {"L*": 84, "a*": 3, "b*": -1, "C*": 3}, "sunlight_absorbed_by_an_opaque_piece_percent": 33, "daylight_through_a_10_nm_film_percent": 13, "width_of_hyperbolic_range_eV": 0.0, "absorption_of_a_small_sphere_in_water_um2_per_um3": {"400 to 700 nm": 8.6, "700 to 1350 nm": 2.7}, "mean_interband_ε2_from_800_to_2500_nm": 60}, "structure": {"cell": {"a": 3.505, "c": 10.6}, "sites": [["V", "2g", 0, 0, 0.3355], ["Co", "1c", 0.5, 0.5, 0], ["Co", "2e", 0, 0.5, 0.5], ["Co", "2h", 0.5, 0.5, 0.3329], ["Co", "4i", 0, 0.5, 0.162], ["Ni", "1a", 0, 0, 0]], "relaxed_in": "r²SCAN", "starting_structure": "a calculated one from the Alexandria database"}, "ground_state": {"method": "r²SCAN", "program": "dft", "energy_above_hull_meV_per_atom": 64, "magnetic_order": "ferrimagnetic"}, "notes_on_the_results": {"notes": ["The mean ε₁ first rises through zero at 0.76 eV, but with an ε₂ of 63 that is too damped to count as a plasmon. The lowest zero that is sharp, or has little loss, is the plasmon at 12.23 eV.", "Up to 8 eV, the mean ε₂ of the transitions between bands has a local peak of 5.1 at 7.0 eV. It is already over 1 at 0.3 eV, the lowest energy that is looked at, so no onset is given. A clear window, in which it stays under 1 just above the plasmon, is looked for only where the plasmon lies under 5 eV.", "At 633 nm, depending on the polarisation, it reflects 66% across c and 69% along c, a contrast of 3 points.", "The absorption of a small sphere of it in water has no strong, clear peak between 0.5 and 5 eV, but rises to 85 μm² per μm³ by 5 eV. The sphere's plasmon needs ε₁ near −3.5 and a small ε₂.", "From 0.65 eV to 0.87 eV, ε₁ is negative for one polarisation and positive for another, and that is the widest of several such stretches. But to count as hyperbolic it has to be larger in size than ε₂ in both, and no such range is 0.05 eV wide. Within that stretch it comes nearest at 0.81 eV, where ε is 8.4 + 68i across c and −5.9 + 48i along c."]}, "run_times": {"this_property": ["r²SCAN single point with independent-particle optics (12 atoms, 726 k-points, 363-point k-mesh for the optics, 210 bands, k·p interpolation between the k-points, spin-polarised): 72 s on 16 vCPUs (AMD EPYC)."]}}